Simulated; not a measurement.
{"guest": "Mo", "face": "RuAl(100)", "about": "Mo in place of Al, from the face inwards. That bears on whether it gathers at the face of a growing film of RuAl, or is buried in it. The face was cut from the crystal with a = 2.99 Å, with Al outermost.", "method": "Plane-wave PAW DFT in VASP 6.6.1, with its usual datasets at 450 eV. rev-vdW-DF2 made the structures, from the proposals of the learned potential PET-MAD. RPBE, BEEF-vdW and r²SCAN+rVV10 are single points on those, with all lengths scaled to each one's own lattice. The face is an ideal one, in a small cell with no other defect, and energies are electronic unless they say otherwise. The slab is Al40Ru32, 11.8 Å thick with its lowest 24 atoms held, in a cell of 0.72 nm² by 25.5 Å. Its k-mesh is 3×3 for structures and 4×4 shifted for energies, which are extrapolated from a Gaussian smearing of 0.2 eV, and have a dipole correction. The slab's runs have no spin, and each state was tested for a magnet from one start in rev-vdW-DF2. Against rev-vdW-DF2's, lengths are +1.0% in RPBE, +0.6% in BEEF-vdW, -0.4% in r²SCAN+rVV10. The guest is counted from solid Mo, and the atom that it replaces from solid Al, which needn't be in equilibrium with this compound.", "search": "One Al atom was replaced in each of 3 of its planes. At each site, PET-MAD relaxed 32 starts up to 1.5 Å off the site, and DFT the lowest one or two that stayed within 2.4 Å of it and left the other atoms on theirs. Any structure in which whole planes of the film had slid was set aside, even if lower, since these values are for the unfaulted film. The guest may be lower between the atoms, on top of the face, or where a neighbour has filled the site, none of which is sought here, and nor is any barrier.", "known_errors": ["Our check against measurements, mostly quoted ones, had only lone atoms in pure metals, with no halogen and only two on a lattice site. It added the interstitials' zero-point energies. For the deepest H's energy against the enthalpy of solution in the bulk, in 14 cases (H), rev-vdW-DF2 was off by a mean 0.11 eV (24% of their mean size), and by 21% in the changes between them, which met our mark. The first figure is 42% in RPBE, 52% in BEEF-vdW and 23% in r²SCAN+rVV10. For the face's state against the deepest, beside the enthalpy of segregation, in 15 cases (C, S, Si and H), rev-vdW-DF2 was off by a mean 0.29 eV (23% of their mean size), and by 56% in the changes between them, which missed our mark. The first figure is 25% in RPBE, 25% in BEEF-vdW and 30% in r²SCAN+rVV10. Those on a lattice site were off by 0.70 eV (50%) and 0.75 eV (79%), against measurements that we had marked beforehand as weak.", "In random samples, the differences between a case's states and tops moved by a mean 0.01 eV (1% of their mean size) and at most 0.10 eV, in 174 cases, with two more k-points each way in rev-vdW-DF2. Lone atoms' formation energies then moved by a mean 0.01 eV (1% of their mean size) and at most 0.14 eV, in 171 cases. The Bader charges' grid wasn't tested.", "Our DFT code, a second code with its own datasets, differed on the energies between states and tops by a mean 0.02 eV (1% of their mean size) and at most 0.14 eV, in 122 cases, and in r²SCAN+rVV10 by a mean 0.02 eV (1% of their mean size) and at most 0.15 eV, in 122 cases. It didn't repeat the formation energies.", "On lattice sites, a larger slab moved those differences in rev-vdW-DF2 by a mean 0.11 eV (13% of their mean size) and at most 0.53 eV, in 18 cases, and the formation energies by a mean 0.09 eV (5% of their mean size) and at most 0.59 eV, in 20 cases.", "Between the atoms, a larger slab moved those differences in rev-vdW-DF2 by a mean 0.08 eV (4% of their mean size) and at most 0.37 eV, in 9 cases, and the formation energies by a mean 0.05 eV (4% of their mean size) and at most 0.20 eV, in 9 cases.", "With three times the starts, on the same potential, 1 of 119 states and 1 of 15 tops were new or over 0.05 eV lower."], "sites": [{"site_under_the_outermost_atoms_Å": 0.0, "the_guest_lies": "in the site", "formation_energy_eV": {"rev-vdW-DF2": 2.17, "RPBE": 2.04, "BEEF-vdW": 2.14, "r²SCAN+rVV10": 2.37, "range": "0.33 eV, 15% of their mean size", "signs": "agree"}, "energy_over_that_at_5.8_Å_eV": {"rev-vdW-DF2": 1.56, "RPBE": 1.46, "BEEF-vdW": 1.47, "r²SCAN+rVV10": 1.82, "range": "0.36 eV, 23% of their mean size", "signs": "agree"}, "in_rev-vdW-DF2": {"move_off_the_site_Å": 0.03, "height_over_the_clean_face's_outermost_atoms_Å": 0.03, "nearest_neighbours_Å": {"Ru": [2.45, 2.45, 2.46, 2.46], "Al": [2.89]}, "bader_charge_e": 0.39, "largest_move_of_a_film_atom_Å": 0.08, "it_and_its_neighbours_Å": "Mo 0.00 0.00 0.03; Ru 2.10 0.00 -1.25; Ru 0.00 2.10 -1.25; Ru -2.10 0.00 -1.25; Ru 0.00 -2.10 -1.25; Al 0.00 0.00 -2.87"}}, {"site_under_the_outermost_atoms_Å": 2.8, "the_guest_lies": "in the site", "formation_energy_eV": {"rev-vdW-DF2": 0.86, "RPBE": 0.83, "BEEF-vdW": 0.92, "r²SCAN+rVV10": 0.86, "range": "0.09 eV, 10% of their mean size", "signs": "agree"}, "energy_over_that_at_5.8_Å_eV": {"rev-vdW-DF2": 0.25, "RPBE": 0.25, "BEEF-vdW": 0.25, "r²SCAN+rVV10": 0.31, "range": "0.06 eV, 23% of their mean size", "signs": "agree"}, "in_rev-vdW-DF2": {"move_off_the_site_Å": 0.09, "height_over_the_clean_face's_outermost_atoms_Å": -2.91, "nearest_neighbours_Å": {"Ru": [2.54, 2.54, 2.54, 2.54, 2.69, 2.69, 2.69, 2.69], "Al": [2.9, 2.95, 3.01, 3.01, 3.01, 3.01]}, "bader_charge_e": 0.77, "largest_move_of_a_film_atom_Å": 0.05, "it_and_its_neighbours_Å": "Mo 0.00 0.00 -2.91; Ru 2.13 0.00 -4.29; Ru 0.00 -2.13 -4.29; Ru 0.00 2.13 -4.29; Ru -2.13 0.00 -4.29; Ru -2.11 0.00 -1.23; Ru 0.00 2.11 -1.23; Ru 0.00 -2.11 -1.23; Ru 2.11 0.00 -1.23; Al 0.00 0.00 -5.81; Al 0.00 0.00 0.04; Al -2.13 -2.13 -2.79; Al 2.13 -2.13 -2.79; Al 2.13 2.13 -2.79; Al -2.13 2.13 -2.79"}}, {"site_under_the_outermost_atoms_Å": 5.8, "the_guest_lies": "in the site", "formation_energy_eV": {"rev-vdW-DF2": 0.61, "RPBE": 0.58, "BEEF-vdW": 0.67, "r²SCAN+rVV10": 0.55, "range": "0.12 eV, 20% of their mean size", "signs": "agree"}, "in_rev-vdW-DF2": {"move_off_the_site_Å": 0.02, "height_over_the_clean_face's_outermost_atoms_Å": -5.78, "nearest_neighbours_Å": {"Ru": [2.59, 2.59, 2.59, 2.59, 2.6, 2.6, 2.6, 2.6], "Al": [3.0, 3.0, 3.02, 3.02, 3.02, 3.02]}, "bader_charge_e": 0.8, "largest_move_of_a_film_atom_Å": 0.05, "it_and_its_neighbours_Å": "Mo 0.00 0.00 -5.78; Ru 2.12 0.00 -7.28; Ru 0.00 -2.12 -7.28; Ru 0.00 2.12 -7.28; Ru -2.12 0.00 -7.28; Ru 0.00 2.12 -4.27; Ru 0.00 -2.12 -4.27; Ru 2.12 0.00 -4.27; Ru -2.12 0.00 -4.27; Al 0.00 0.00 -2.78; Al 0.00 0.00 -8.78; Al 2.13 -2.13 -5.77; Al 2.13 2.13 -5.77; Al -2.13 -2.13 -5.77; Al -2.13 2.13 -5.77"}}], "doubts": ["Some of these results are doubtful; see the notes after them."], "notes_on_the_results": {"doubts": ["The state at 0.0 Å is 0.03 eV lower with spin in rev-vdW-DF2, with a moment of 0.9 μB. Every method's energy includes that gain, and the structure wasn't relaxed with it."]}, "run_times": ["rev-vdW-DF2 single points on a crystal at several volumes in VASP, 3 runs (1 to 2 atoms): 353 to 379 s each on 16 vCPUs (AMD EPYC).", "RPBE single points on a crystal at several volumes in VASP, 3 runs (1 to 2 atoms): 19 to 29 s each on 16 vCPUs (AMD EPYC).", "BEEF-vdW single points on a crystal at several volumes in VASP, 3 runs (1 to 2 atoms): 347 to 420 s each on 16 vCPUs (AMD EPYC).", "r²SCAN+rVV10 single points on a crystal at several volumes in VASP, 3 runs (1 to 2 atoms): 94 to 100 s each on 16 vCPUs (AMD EPYC).", "a search with the learned potential PET-MAD, 4 runs (72 atoms): 42 to 48 s each on 16 vCPUs (AMD EPYC).", "rev-vdW-DF2 relaxation of a slab in VASP, with the learned potential PET-MAD choosing the steps, 5 runs (72 atoms): 788 to 1,344 s each on 16 vCPUs (AMD EPYC, Intel Xeon).", "rev-vdW-DF2 single point on a slab in VASP, with Bader's charges by critic2, 4 runs (72 atoms): 655 to 734 s each on 16 vCPUs (AMD EPYC, Intel Xeon).", "RPBE, BEEF-vdW and r²SCAN+rVV10 single points on a slab in VASP, 4 runs (72 atoms): 2,711 to 4,310 s each on 16 vCPUs (AMD EPYC, Intel Xeon).", "rev-vdW-DF2 test for spin in VASP, 4 runs (72 atoms): 2,073 to 2,938 s each on 16 vCPUs (AMD EPYC, Intel Xeon)."]}